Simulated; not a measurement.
{"formula": "ScMg15", "space_group": "P-6m2", "property": "Bader charges", "method": {"name": "r²SCAN, with Bader's analysis of the density", "program": "our DFT code", "known_error": "In our tests on over 100 crystals, our DFT code's and VASP's mean charges of an element differed by 0.01 e in the median, and by about 0.3 e at most, in perchlorates, where our DFT code's match a calculation with all the electrons."}, "notes": ["A Bader charge is not an oxidation state: in a salt it's usually smaller, and in an alloy it also counts how the atoms share the space.", "Our own script averages the atoms' charges, and gives any maximum of the density on a bond between two like atoms of a non-metal or metalloid to those atoms.", "Electrons between the atoms, as in an electride, count as an atom's unless the density has a maximum there."], "caution": "Some of these results are doubtful; see the notes after them.", "structure": {"cell": {"a": 6.414, "c": 10.217}, "sites": [["Sc", "1a", 0, 0, 0], ["Mg", "1b", 0, 0, 0.5], ["Mg", "2h", "1/3", "2/3", 0.2452], ["Mg", "3j", 0.5037, 0.4963, 0], ["Mg", "3k", 0.4991, 0.5009, 0.5], ["Mg", "6n", 0.8346, 0.1654, 0.2506]], "relaxed_in": "r²SCAN", "starting_structure": "a calculated one from the Alexandria database"}, "values": {"mean_charges_e": {"Sc": null, "Mg": null}, "mean_basin_volumes_Å3": {"Sc": 18.9, "Mg": 20.3}, "electrons_outside_the_atoms_per_formula_unit": null}, "ground_state": {"method": "r²SCAN", "program": "our DFT code", "energy_above_hull_meV_per_atom": 6, "magnetic_order": "none"}, "notes_on_the_results": {"notes": ["The density has maxima away from the nuclei, whose 4.28 electrons per formula unit belong to no atom.", "Some are so faint that a small change of the density could remove them. Sc has +0.83 e with them and about −0.49 without and Mg has +0.23 e with them and about +0.03 without, so these charges are not settled.", "The basins leave out 11% of the cell, where the density is under 0.001 electrons per bohr³ or belongs to no atom."]}, "run_times": {"this_property": ["Our DFT code, r²SCAN single point with Bader charges (16 atoms, 847 k-points): 35 s on 16 vCPUs (AMD EPYC)."]}}